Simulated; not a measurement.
{"formula": "TlInAt2", "space_group": "R-3m", "property": "refractive index and optical absorption", "method": {"name": "r²SCAN with spin–orbit coupling, by independent particles, with the shift that would give HSE06's gap without the coupling, and without excitons, local fields or phonons", "program": "dft", "known_error": "In our tests it missed 15 measured gaps of compounds of Tl, Pb or Bi by 0.4 eV on average, mostly too low, and eight refractive indices were 4% too high."}, "notes": ["Each transition is smeared by 0.1 eV, which limits how well an onset is placed.", "In our tests on five halides of Tl or Pb, HSE06's gap with the coupling was 0.4 to 1.0 eV narrower than the measured one.", "The remaining notes are on the crystal's structure and ground state.", "Nearly all the compounds of At from which the hull is built are copies of like elements' compounds, so a missing competing phase is likelier than usual.", "Spin–orbit coupling, left out unless a result names it, is strong in At. In our r²SCAN tests it raised four astatides' formation energies by 0.2 eV per At atom, lowered KAtF₄'s by as much, and narrowed the astatides' gaps by up to 0.9 eV.", "The ground state's two gaps alone don't show whether spin–orbit coupling has inverted the bands.", "The gap in r²SCAN+rVV10 is typically 20 to 30% too narrow, by our tests.", "With spin–orbit coupling a gap in r²SCAN+rVV10 is usually too narrow, unless the bands are inverted, so it needn't be nearer the real one than the gap without."], "structure": {"cell": {"a": 4.963, "c": 24.298}, "sites": [["Tl", "3a", 0, 0, 0], ["In", "3b", 0, 0, 0.5], ["At", "6c", 0, 0, 0.2489]], "relaxed_in": "r²SCAN+rVV10", "starting_structure": "a guess, made by putting other elements into another crystal's structure, with its cell estimated from like compounds, by learned potentials and a fit to DFT's volumes"}, "values": {"refractive_index_at_long_wavelengths": 3.11, "electronic_permittivity": 9.69, "refractive_index_at_589_nm": 3.92, "refractive_index_at_589_nm_by_polarisation": {"across c": 3.92, "along c": 3.93}, "birefringence_at_long_wavelengths": 0.001, "birefringence_at_589_nm": 0.005, "abbe_number": null, "onset_of_direct_absorption_at_1_per_μm_eV": 1.11, "onset_above_band_gap_eV": 0.04, "onset_of_direct_absorption_at_10_per_μm_eV": 1.87, "direct_absorption_at_589_nm_per_μm": 23, "efficiency_of_an_ideal_solar_cell_0.5_μm_thick_by_direct_absorption_percent": 30.6}, "ground_state": {"method": "r²SCAN+rVV10", "program": "dft", "energy_above_hull_meV_per_atom": 35, "magnetic_order": "none"}, "notes_on_the_results": {"notes": ["Every transition is moved up by 0.19 eV, which without the coupling would make the least direct gap 1.49 eV, as in HSE06. The coupling narrows r²SCAN's least direct gap by 0.41 eV, to 0.89 eV, which the shift makes 1.07 eV. It narrows r²SCAN's band gap by 0.42 eV, and the same change turns the 1.48 eV in HSE06 into 1.07 eV.", "Up to 8 eV, the mean ε₂, smoothed by 0.1 eV, has peaks of 14 at 3.4 eV and 4.5 at 7.4 eV.", "Light of 589 nm lies above the direct gap, so the index there is the real part of a complex one, which we haven't tested and which can change fast with the wavelength. The mean index doesn't rise from 656 nm to 486, where it is 3.84 and 3.63, so it has no Abbe number.", "Sunlight (AM1.5G) offers 45.0 mA/cm² above the band gap of 1.07 eV, of which a film 500 nm thick on a mirror, with no reflection at its front, absorbs 43.1. With only the radiative loss of a perfect absorber with that gap, a film's efficiency would be 30.6%.", "Without the coupling, by the same functional and shift, absorption would reach 1 per μm at 1.58 eV, which is 0.10 eV above its band gap of 1.48 eV; at 589 nm the absorption would be 4.5 per μm and the index 3.38; a film's efficiency would be 28.2%."]}, "run_times": {"this_property": ["r²SCAN single point, 2 runs (4 atoms): 6 s (64 k-points) and 7 s (256 k-points) on 4 vCPUs (Intel Xeon).", "r²SCAN single point with band energies, 4 runs (4 atoms, 64 k-points): from 8 s (bands at 18 k-points) to 16 s (bands at 55 k-points) on 4 vCPUs (Intel Xeon), summing to 44 s.", "HSE06 single point (4 atoms, 108 k-points): 13 s on 16 vCPUs (Intel Xeon).", "r²SCAN+SOC single point with band energies (4 atoms, 64 k-points, with a search for the band edges over many further k-points): 21 s on 16 vCPUs (AMD EPYC).", "r²SCAN+SOC single point with independent-particle optics (4 atoms, 196 k-points, 12,544-point k-mesh for the optics, 60 empty bands): 23 min on 32 vCPUs (Intel Xeon).", "r²SCAN single point with independent-particle optics (4 atoms, 196 k-points, 12,544-point k-mesh for the optics, 30 empty bands): 2.9 min on 16 vCPUs (Intel Xeon).", "r²SCAN single point with independent-particle optics (4 atoms, 108 k-points, 30 empty bands, k·p interpolation between the k-points): 4.8 min on 4 vCPUs (Intel Xeon).", "Together these used 14 vCPU-hours."]}}